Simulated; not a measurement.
{"material": "amorphous In₅₆Sn₂₆Si₁₈ oxide", "nominal_atomic_percent": {"In": 20.59, "O": 63.24, "Si": 6.62, "Sn": 9.56}, "how_its_cells_were_made": "The learned potential PET-MAD-S 1.6 cooled 6 melts of about 99 atoms (starting temperature 3200 to 4000 K) at 70 to 89 K/ps, with its pressure corrected to DFT's, to 45% of their starting temperature, and then to 300 K in a few ps. VASP, in r²SCAN+rVV10 without spin, then relaxed each glass's atoms and volume at 0 K. Springs kept the hot anions from pairing. So fast a quench leaves more disorder than a real glass has, and the composition may really crystallise or unmix.", "cell": "Number 4 of 6. One cell's values scatter about the glass's.", "atoms_in_the_cell": {"In": 22, "O": 65, "Si": 6, "Sn": 10}, "structure": {"method": "A learned potential's quench, last relaxed in r²SCAN+rVV10 by our DFT code.", "cubic_cell_side_angstrom": 11.031, "positions_angstrom": {"In": [[5.33, 2.81, 6.83], [9.71, 0.39, 6.37], [10.67, 0.99, 3.29], [2.22, 7.37, 0.23], [0.18, 8.35, 2.34], [2.59, 7.52, 4.16], [9.11, 3.61, 1.62], [1.27, 2.58, 0.85], [4.57, 4.71, 0.86], [10.04, 2.87, 9.21], [8.31, 9.47, 3.34], [3.68, 10.42, 2.02], [7.08, 1.45, 9.24], [3.53, 2.62, 3.94], [5.55, 8.0, 5.69], [5.45, 10.98, 4.74], [7.88, 2.63, 4.31], [3.61, 9.36, 7.88], [8.84, 6.09, 4.49], [6.83, 9.07, 10.92], [3.23, 5.16, 6.09], [5.02, 6.18, 9.01]], "O": [[5.23, 6.4, 2.06], [5.51, 0.42, 2.47], [9.2, 6.51, 10.79], [5.53, 10.11, 6.89], [5.09, 4.26, 5.44], [5.89, 4.61, 10.33], [1.54, 2.28, 2.93], [1.07, 5.92, 8.71], [2.74, 0.86, 0.63], [10.74, 1.73, 7.56], [7.81, 8.67, 7.4], [1.75, 6.9, 2.31], [6.12, 1.83, 5.09], [1.29, 9.21, 3.93], [7.33, 5.56, 8.09], [3.38, 2.16, 6.0], [0.26, 0.07, 10.22], [4.43, 8.72, 3.19], [3.44, 0.35, 3.99], [8.07, 4.32, 5.68], [0.65, 0.86, 5.18], [7.51, 2.2, 2.19], [9.52, 7.77, 3.4], [7.62, 10.94, 0.98], [6.78, 9.47, 4.71], [10.72, 5.25, 4.92], [10.21, 9.46, 6.49], [7.73, 4.69, 3.1], [4.83, 3.79, 2.72], [5.19, 1.82, 8.57], [6.95, 8.44, 2.0], [0.19, 8.0, 0.18], [4.73, 7.59, 7.58], [10.09, 10.22, 2.17], [6.52, 7.18, 10.14], [4.29, 6.51, 4.73], [0.06, 4.41, 1.74], [3.71, 10.76, 9.54], [2.12, 10.89, 7.18], [9.69, 4.44, 7.81], [8.95, 1.22, 9.87], [5.81, 1.61, 0.11], [3.36, 5.87, 10.48], [2.34, 8.55, 9.44], [3.46, 9.06, 5.68], [9.9, 2.93, 3.71], [6.88, 6.71, 4.73], [10.08, 8.02, 8.72], [4.8, 8.82, 0.69], [1.45, 3.95, 6.97], [3.94, 4.63, 8.03], [8.6, 3.82, 10.63], [9.59, 6.88, 6.5], [7.84, 0.34, 7.3], [8.98, 9.17, 10.75], [8.87, 0.49, 4.39], [1.77, 6.67, 6.0], [0.63, 3.58, 10.21], [10.32, 1.71, 1.25], [2.47, 2.29, 8.83], [7.44, 2.98, 7.78], [2.08, 9.38, 1.19], [3.23, 3.35, 11.01], [6.63, 10.28, 9.25], [2.44, 4.42, 4.22]], "Si": [[6.59, 1.09, 1.46], [9.89, 7.87, 10.31], [6.97, 10.06, 7.67], [9.42, 8.31, 7.26], [8.13, 4.37, 7.29], [5.37, 8.05, 2.04]], "Sn": [[1.66, 1.88, 7.04], [7.67, 5.51, 10.1], [5.78, 5.29, 3.82], [2.22, 4.36, 9.19], [9.63, 0.02, 0.3], [0.6, 4.1, 3.6], [1.96, 10.26, 10.41], [2.07, 10.43, 5.24], [3.96, 1.64, 10.11], [0.22, 5.67, 6.9]]}}, "density": {"method": "The volume that VASP's r²SCAN+rVV10 gave after the learned potential's quench.", "known_error": "It was 4% from the measured density (root mean square) in 45 oxide glasses and dense films.", "g_per_cm3": 6.09}, "thermal_conductivity": {"method": "Calculated by the harmonic theory of Allen and Feldman, in r²SCAN+rVV10 without spin, by our plane-wave PAW DFT code. That relaxed the cell's atoms again at its volume, to 0.003 eV/Å, and found its force constants by perturbation theory, at 500 eV and Γ. They were interpolated to 4×4×4 wavevectors, with the long-ranged forces of the Born charges. A mode's diffusivity sums its couplings to the others by the heat flux, and we gave that sum's delta function a Gaussian's standard deviation of 1 meV, which is four spacings of the lower half of the modes. The modes have Bose–Einstein statistics, and the structure is frozen at every temperature. Anharmonicity, the long free paths of sound waves, any electrons' heat and a film's interfaces are left out.", "known_error": "It usually reads low, and it failed its check on films. For about 55 bulk oxide glasses at room temperature, it gave a median 0.8 of the measured value, and 0.65 to 1.1 for eight in ten. About a quarter of those were measured as diffusivities, which we multiplied by our own heat capacities. For 19 oxide and nitride films the median was 0.8 too, but that range was 0.5 to 1.6, and it predicted the changes between one laboratory's films no better than assuming none. In–Zn and In–Ga–Zn oxides read 0.45 to 0.75, and no oxide of Hf or Zr could be checked. Other temperatures are nearly unchecked, and the cold values can be much lower still, as Si₃N₄'s was at 100 K.", "at_300_k_w_per_m_k": 0.702, "along_x_y_and_z_at_300_k_w_per_m_k": [0.742, 0.7, 0.666], "by_temperature_w_per_m_k": {"100 K": 0.404, "150 K": 0.527, "200 K": 0.609, "250 K": 0.664, "300 K": 0.702, "400 K": 0.749, "500 K": 0.775, "600 K": 0.791}}, "dielectric_response": {"method": "Perturbation theory in r²SCAN+rVV10 by our DFT code, on a shifted 2×2×2 mesh, with the ions' part from the harmonic modes at Γ. One soft mode can dominate that part in a cell.", "known_error": "These weren't themselves checked against measurements. In 356 oxide cells both constants were a median 2% above those of a method in VASP, whose static constant erred by about 25% against measured oxides. That one was 1.6 to 1.8 times too high for five of nine films with much La or Zr, and only 0.4 to 0.6 of the four highest measured constants, those of Nb₂O₅, SrTa₂O₆, LaLuO₃ and a bismuth borate.", "electronic_dielectric_constant": 3.96, "static_dielectric_constant": 14.0, "mean_born_charges_e": {"In": 3.31, "O": -2.03, "Si": 3.35, "Sn": 3.91}}, "run_times": ["r²SCAN+rVV10 relaxation, perturbation theory with a field and Allen–Feldman sums in our DFT code (103 atoms): 715 s on 16 vCPUs (AMD EPYC)."]}